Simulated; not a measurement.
{"formula": "BaPd2Ge2", "space_group": "Cmcm", "property": "electric field gradients and quadrupole couplings", "method": {"name": "r²SCAN", "program": "our DFT code", "known_error": "In our tests on 74 crystals, 83 quadrupole couplings of various elements lay typically 10% from the measured ones, and within 25% four times in five, though small ones can be far off."}, "notes": ["The gradients are for atoms at rest. Vzz is the tensor's principal value of largest size. A coupling is the size of eQVzz/h, for the isotope's tabulated quadrupole moment Q (Stone, IAEA, INDC(NDS)-0833, 2021).", "The gradient at Pd is what is left of large parts that cancel. In our repeats of gradients over 0.3 × 10²¹ V/m² that passed our other checks, our DFT code's and VASP's sizes differed by over a quarter at 3 of 36 sites of Pd and 12 of 55 of Pt."], "caution": "Some of these results are doubtful; see the notes after them.", "structure": {"cell": {"a": 7.092, "b": 5.805, "c": 11.305}, "sites": [["Ba", "4c", 0, 0.2112, 0.25], ["Pd", "8e", 0.2025, 0, 0], ["Ge", "8f", 0, 0.3113, 0.578]], "relaxed_in": "r²SCAN", "starting_structure": "a calculated one from the Alexandria database"}, "values": {"sites": {"Ba": {"Vzz_1e21_V_per_m2": -13.2, "asymmetry": 0.8, "Vzz_axis": "along c (towards a neighbouring Ge)", "isotope": "137Ba", "quadrupole_coupling_size_MHz": 75.1, "highest_NQR_line_MHz": 41.4}, "Pd": {"Vzz_1e21_V_per_m2": 8.31, "asymmetry": 0.59, "isotope": "105Pd", "quadrupole_coupling_size_MHz": 133, "highest_NQR_line_MHz": 37.6}, "Ge": {"Vzz_1e21_V_per_m2": 9.05, "asymmetry": 0.2, "isotope": "73Ge", "quadrupole_coupling_size_MHz": 42.9, "highest_NQR_line_MHz": 7.13}}}, "ground_state": {"method": "r²SCAN", "program": "our DFT code", "energy_above_hull_meV_per_atom": 0, "magnetic_order": "none"}, "notes_on_the_results": {"notes": ["At Pd and Ge, a coarser mesh of k-points may change the gradient by up to a quarter, or by 0.04 × 10²¹ V/m² where it is small."]}, "run_times": {"this_property": ["Our DFT code, r²SCAN single point with electric field gradients, 2 runs (10 atoms): 15 s (768 k-points) and 24 s (1,728 k-points) on 16 vCPUs (AMD EPYC)."]}}